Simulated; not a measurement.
{"formula": "La2CuO4", "space_group": "Cmce", "property": "lattice thermal conductivity", "of": {"temperature_K": 300}, "method": {"name": "harmonic phonons by finite displacements in r²SCAN", "program": "Our DFT code for the forces and phonopy 4.13 for the interpolation, with our own scripts for the force constants and sums", "known_error": "In our tests of r²SCAN, 11 of 136 crystals with a measured structure had an imaginary mode, and in 7 crystals whose lowest mode was at 20i to 73i cm⁻¹, VASP's lay within 9 cm⁻¹ of it."}, "notes": ["Wavevectors q are in the reciprocal axes of the conventional cell.", "The remaining notes are on the crystal's structure and ground state.", "A real form can lie above another if it is made at high pressure or temperature. DFT can also misrank two forms, as r²SCAN puts rutile above anatase, and hcp Co above bcc.", "r²SCAN can choose the wrong magnetic order, or give one to a crystal that really has none."], "caution": "The crystal's structure or ground state is in some doubt; see the notes after the results.", "values": {"conductivity_W_per_m_K": null}, "structure": {"cell": {"a": 5.324, "b": 13.143, "c": 5.454}, "sites": [["La", "8f", 0, 0.1389, 0.4888], ["Cu", "4a", 0, 0, 0], ["O", "8e", 0.25, 0.4901, 0.25], ["O", "8f", 0, 0.1856, 0.0517]], "relaxed_in": "r²SCAN", "starting_structure": "a measured one from the Crystallography Open Database"}, "ground_state": {"method": "r²SCAN", "program": "our DFT code", "energy_above_hull_meV_per_atom": 25, "magnetic_order": "antiferromagnetic"}, "notes_on_the_results": {"notes": ["No conductivity was calculated, since the Boltzmann equation needs every phonon to be real.", "There are imaginary modes at 2 of the 7 wavevectors that were calculated. The lowest calculated mode is 21i cm⁻¹ at q = (0, 1, 1/4). It has 72% of its kinetic energy on O and 28% on La, and moves the atoms mostly along a. O moves furthest. So the crystal would probably distort at 0 K, unless zero-point motion prevents it. Heat can make such a structure stable, which harmonic phonons can't show.", "The remaining notes are on the crystal's structure and ground state.", "The crystal lies 25 meV per atom above another structure of this formula, one from the Materials Project in space group I4/mmm.", "Without a U, the gap in r²SCAN of a compound with moments on an open d shell can be several times too narrow."]}, "run_times": {"this_property": ["Our DFT code, r²SCAN single point, 70 runs (spin-polarised): from 32 s (14 atoms, 320 k-points) to 5.3 min (56 atoms, 80 k-points) on 16 vCPUs, summing to 2.0 h.", "Our DFT code, PBEsol+U single point, 4 runs (14 atoms, spin-polarised): from 9 s (36 k-points, light settings) to 16 s (75 k-points) on 4 vCPUs (AMD EPYC), summing to 52 s.", "Our DFT code, PBEsol+U single point (14 atoms, 200 k-points, spin-polarised): 12 s on 16 vCPUs (AMD EPYC).", "Our DFT code, PBEsol+U search for the lowest filling of the orbitals, 2 runs (14 atoms, 3×3×3 k-mesh, spin-polarised, light settings): 8 to 11 s each on 4 vCPUs (AMD EPYC).", "Our DFT code, PBEsol+U relaxation (14 atoms, 75 k-points, spin-polarised, 7 steps): 15 s on 16 vCPUs (AMD EPYC).", "Our DFT code, PBEsol+U single point with band energies, 3 runs (14 atoms, 200 k-points, spin-polarised): from 13 s (bands at 21 k-points) to 20 s (bands at 15 k-points) on 16 vCPUs (AMD EPYC), summing to 52 s.", "Our DFT code, PBEsol+U DFPT permittivity and Born charges with their ground state (14 atoms, 96 k-points, 8×8×8 k-mesh for the field's response in a reduced basis, spin-polarised): 5.6 min on 32 vCPUs (AMD EPYC).", "phonopy, phonon spectrum and thermal properties from given force constants (14 atoms): 8 s on 4 vCPUs (Intel Xeon).", "phonopy, phonon density of states from given force constants (14 atoms): 6 s on 4 vCPUs (Intel Xeon).", "Together these used 35 vCPU-hours."]}}